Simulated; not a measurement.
{"formula": "Ti5CrFe4", "space_group": "P4/mmm", "property": "orbital make-up of the electronic states", "method": {"name": "r²SCAN, with Löwdin's projections of the states", "program": "our DFT code", "known_error": "In our tests on 61 crystals, our DFT code and VASP agreed within 0.05 eV on a centre and 1 point on a share nine times in ten, but another choice of orbitals often changes a share by 10 to 60% of itself, and typically moves a centre by 0.1 eV, or by 0.3 for an early metal's d and 0.7 for a metal's p."}, "notes": ["Our DFT code projects the states on free atoms' orbitals, made orthogonal by Löwdin's method, and our own script averages over energy, so counts and shares are approximate.", "A shell's centre is the mean energy of the middle 80% of its filled states, over all its element's atoms, and its marks are the means around their 10% and 90% points. Its count includes its share of the bonds, so a formally empty shell has one too.", "Energies are from the Fermi level, and states are counted down to −12 eV, or −17 for Ti 3d and Cr 3d. A shell may have gaps between its marks, so its centre is a mean and needn't be a level. Weight in a distant band can pull a mark far out, and the centre too.", "Densities of states are of both spins, and are converged to about 5%, except beside narrow peaks and in dips. Those at the Fermi level are averaged over about 0.1 eV, so beside a steep edge they take in its tail.", "The rest of the states lies in shells that aren't named, such as most elements' outer s, or in no orbital, as between the atoms. Most metals' empty p shells aren't projected on, so their neighbours' counts and shares take in part of that weight.", "The remaining notes are on the crystal's structure and ground state.", "r²SCAN puts the magnetic metals Cr, Fe and Co too low in energy beside many of their compounds, so one that has been made can seem unstable, most of all where that element is among its competing phases.", "r²SCAN can give a metal moments that are too large, or that the real one lacks, and can choose the wrong order."], "caution": "The crystal's structure or ground state is in some doubt; see the notes after the results.", "structure": {"cell": {"a": 2.951, "c": 14.959}, "sites": [["Ti", "1a", 0, 0, 0], ["Ti", "2g", 0, 0, 0.1966], ["Ti", "2g", 0, 0, 0.3927], ["Cr", "1d", 0.5, 0.5, 0.5], ["Fe", "2h", 0.5, 0.5, 0.0977], ["Fe", "2h", 0.5, 0.5, 0.2933]], "relaxed_in": "r²SCAN", "starting_structure": "a calculated one from the Alexandria database"}, "values": {"filled_shells": {"Ti 3d": {"electrons_per_atom": 2.9, "centre_eV": -2.13, "lower_mark_eV": -3.6, "upper_mark_eV": -0.7}, "Cr 3d": {"electrons_per_atom": 5.2, "centre_eV": -1.59, "lower_mark_eV": -3.0, "upper_mark_eV": -0.5}, "Fe 3d": {"electrons_per_atom": 7.0, "centre_eV": -1.89, "lower_mark_eV": -3.2, "upper_mark_eV": -1.0}}, "states_at_the_fermi_level_per_eV_per_atom": 0.43, "mean_states_per_eV_per_atom_in_ranges_from_the_fermi_level": {"−1.5 to 0 eV": 1.27, "−0.3 to 0 eV": 0.49, "0 to 0.3 eV": 0.3, "0 to 1.5 eV": 1.07}, "shares_at_the_fermi_level_percent": {"Ti 3d": 42, "Cr 3d": 20, "Fe 3d": 18, "the rest": 20}, "states_at_the_fermi_level_per_eV_per_atom_of_its_element": {"Ti 3d": 0.36, "Cr 3d": 0.85, "Fe 3d": 0.19}}, "ground_state": {"method": "r²SCAN", "program": "our DFT code", "energy_above_hull_meV_per_atom": 27, "magnetic_order": "ferromagnetic", "kind_of_order_is_decided_in_this_method": false}, "notes_on_the_results": {"notes": ["Within 1.5 eV of the Fermi level the density of states, per eV and atom and averaged over about 0.1 eV, is highest (2.61) at −1.30 eV. It stays above half of that from −2.33 to −0.83 eV, which reaches beyond those 1.5 eV. Within 1.5 eV of the Fermi level it is lowest (0.26) at +0.30 eV.", "The remaining notes are on the crystal's structure and ground state.", "The magnetic order is undecided, since the lowest states are too close to rank with confidence."]}, "run_times": {"this_property": ["Our DFT code, r²SCAN single point with density of states (10 atoms, 432 k-points, 2,420-point k-mesh for the density of states, spin-polarised): 55 s on 16 vCPUs (AMD EPYC)."]}}